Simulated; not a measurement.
{"material": "amorphous Si₁₆Se₇₃Te₁₁", "family": "selector and phase-change alloys", "design": {"base": "Se", "second": "Te", "second_percent": 11, "third": "Si", "third_percent": 16, "fourth": null, "fourth_percent": 0}, "nominal_atomic_percent": {"Se": 73.0, "Si": 16.0, "Te": 11.0}, "method": "One cell of this glass, which learned potentials quenched from the melt and DFT then relaxed. One cell's values scatter about the glass's. The melts were cooled under a load, which was chosen to bring six trial glasses near their measured densities. So fast a quench leaves more disorder than a real glass has, and the composition may really crystallise or unmix. VASP then calculated the cells in r²SCAN+rVV10 at one k-point, without spin. A cell counts as relaxed if no force is over 0.15 eV/Å. A learned potential proposes how the ions follow a strain or a field, and directions in which it slides are pinned. That can leave one cell's modulus a fifth too high. The moduli are Voigt's averages, an upper bound. Neighbours are counted within 0.4 Å of the sum of their covalent radii but not across four-membered rings, and their means are over the atoms. The mean bond length averages each kind of bond's median. The formation energy is from the elements' crystals and molecules, whose runs had their own cutoff and k-meshes, with no correction. The electrons' responses are plain r²SCAN's. The spectrum is of independent electrons on a finer mesh, with the empty bands raised by HSE06's shift. Tauc's line is fitted where α is 100,000 to 400,000 per cm. The index is at 1550 nm, from that spectrum alone. The index leaves out the defects' absorption, below the Tauc gap or under 0.25 eV in r²SCAN. A nearly gapless cell's index can be a fifth from the others'.", "check_against_measurements": {"summary": "Against measurements on chalcogenide films and glasses, this method's mean error, and its root-mean-square error in a change, were: density 3% low and 4% (32 cases, and 1 with no value); Young's modulus 14% low and 20% (32 cases); index 7% high and 11% (18 cases); dielectric constant κ 4% high and 24% (8 cases, and 2 with no value); Tauc gap 22% low and 29% (27 cases). Over amorphous materials of all sorts, they were 1% high and 2% for 50 bond lengths, and 1% high and 13% for 53 coordination numbers. Between like materials the Tauc gap did no better than predicting no change. There were too few cases to judge dielectric constant κ. No formation energy or thermal conductivity was compared.", "properties": {"density": {"bar": "met", "least_change_taken_as_resolved": "10%"}, "Young's modulus": {"bar": "missed, with an error in a change of 20%, against a bar of 13% and 44% for predicting no change", "least_change_taken_as_resolved": "22%"}, "refractive index": {"bar": "missed, with an error in a change of 11%, against a bar of 3.5% and 22% for predicting no change", "least_change_taken_as_resolved": "13%"}, "mean bond length": {"bar": "missed, with an error in a change of 2.7% among films, against a bar of 2% and 22% for predicting no change", "least_change_taken_as_resolved": "4%"}, "mean coordination number": {"bar": "missed, with an error in a change of 13% (15% among films), against a bar of 10% and 69% for predicting no change", "least_change_taken_as_resolved": "17%"}}, "failed": {"Tauc gap, between like materials": "an error in a change of 29%, against a bar of 9% and 24% for predicting no change"}}, "atoms_in_the_cell": {"Se": 73, "Si": 16, "Te": 11}, "density_g_per_cm3": 3.985, "youngs_modulus_gpa": 11.835, "mean_coordination": 2.34, "mean_bond_length_angstrom": 2.362, "formation_energy_ev_per_atom": -0.146, "bulk_modulus_gpa": 9.977, "shear_modulus_gpa": 4.544, "failures": [], "structure_from_the_learned_potential": {"cubic_cell_side_angstrom": 14.735, "positions_angstrom": {"Se": [[1.663, 10.822, 1.391], [4.489, 12.656, 14.507], [8.358, 3.906, 8.269], [5.823, 1.56, 9.756], [5.865, 6.154, 14.385], [9.272, 9.34, 11.483], [2.468, 5.605, 5.006], [2.126, 9.367, 5.406], [7.806, 7.21, 13.571], [11.469, 11.842, 9.21], [3.572, 9.195, 13.279], [11.953, 4.45, 8.846], [3.395, 14.0, 1.419], [11.438, 2.329, 13.286], [2.673, 1.038, 11.462], [0.137, 6.795, 8.128], [10.059, 6.914, 7.181], [12.798, 6.442, 13.84], [11.079, 4.364, 1.467], [2.733, 1.842, 3.287], [3.283, 7.307, 10.17], [11.769, 1.194, 11.226], [0.069, 8.658, 11.478], [6.556, 5.377, 8.176], [1.424, 11.849, 12.5], [12.247, 10.218, 1.852], [0.265, 9.17, 0.337], [8.307, 8.565, 7.312], [0.308, 2.9, 8.191], [2.729, 12.822, 5.812], [1.758, 5.591, 0.683], [5.194, 4.412, 2.503], [1.565, 1.99, 5.373], [4.111, 4.491, 11.504], [5.281, 10.234, 7.206], [0.304, 5.031, 11.17], [5.964, 13.927, 6.778], [9.756, 0.984, 2.407], [3.791, 7.771, 2.319], [5.802, 2.262, 13.536], [11.444, 14.433, 3.439], [11.124, 5.458, 12.467], [11.268, 0.41, 14.664], [12.748, 13.968, 6.697], [13.577, 4.825, 4.948], [9.229, 13.991, 14.092], [5.091, 2.99, 6.027], [7.277, 7.435, 9.081], [14.686, 10.805, 7.805], [11.393, 6.676, 0.924], [0.667, 2.027, 14.28], [12.456, 2.812, 5.345], [11.749, 7.987, 5.96], [9.785, 12.797, 12.223], [3.05, 9.64, 9.659], [6.229, 0.911, 3.117], [7.385, 12.139, 9.475], [9.467, 0.254, 8.216], [9.283, 12.197, 6.141], [7.302, 8.77, 1.829], [5.909, 7.28, 5.039], [14.359, 11.939, 4.148], [12.056, 6.48, 4.166], [14.698, 13.958, 9.833], [7.937, 4.933, 11.829], [13.579, 9.718, 3.685], [5.166, 10.998, 3.647], [0.404, 7.289, 1.7], [7.098, 9.138, 12.308], [2.55, 3.691, 8.394], [10.27, 10.979, 2.888], [10.54, 10.652, 12.946], [3.701, 12.614, 9.657]], "Si": [[1.006, 6.992, 10.236], [2.019, 9.813, 11.684], [1.001, 11.306, 5.842], [2.924, 3.664, 6.133], [5.588, 8.771, 3.303], [3.863, 10.846, 5.503], [4.352, 6.129, 3.79], [13.466, 12.631, 8.419], [7.988, 13.348, 7.645], [10.788, 13.226, 7.522], [2.822, 11.139, 14.189], [5.94, 4.454, 12.846], [5.457, 12.231, 8.265], [4.842, 2.572, 3.808], [14.17, 4.842, 9.058], [4.598, 2.26, 11.568]], "Te": [[8.331, 1.396, 4.588], [8.62, 4.189, 4.683], [8.568, 4.538, 1.989], [0.984, 14.458, 0.624], [11.117, 6.518, 10.166], [0.006, 3.774, 1.299], [3.201, 0.36, 9.047], [13.432, 1.267, 3.466], [8.185, 2.661, 10.565], [9.147, 8.822, 3.619], [13.364, 14.05, 11.975]]}}, "structure_relaxed_by_dft": {"cubic_cell_side_angstrom": 14.697, "positions_angstrom": {"Se": [[1.566, 10.812, 1.484], [4.282, 12.689, 14.462], [8.413, 3.91, 8.057], [5.804, 1.349, 9.428], [5.835, 6.023, 14.096], [9.733, 9.383, 11.786], [2.534, 5.529, 4.941], [1.979, 9.766, 4.86], [8.056, 6.686, 13.637], [12.046, 11.328, 9.19], [3.506, 9.14, 13.371], [11.926, 4.506, 8.856], [3.09, 14.193, 1.264], [11.719, 2.421, 13.825], [2.667, 0.969, 11.1], [0.241, 6.766, 8.096], [10.287, 7.052, 7.27], [12.547, 7.001, 13.901], [11.282, 4.742, 1.743], [2.418, 2.046, 2.851], [3.364, 7.232, 10.199], [11.867, 1.907, 11.378], [0.087, 8.383, 11.564], [6.494, 5.237, 7.954], [1.216, 11.684, 12.521], [12.094, 10.718, 2.308], [0.044, 9.14, 0.746], [8.294, 8.447, 7.313], [0.149, 2.838, 7.888], [3.236, 13.031, 5.449], [1.688, 5.572, 0.719], [5.15, 4.276, 2.306], [1.275, 1.992, 4.926], [4.24, 4.374, 11.139], [5.005, 9.932, 7.005], [0.442, 4.787, 11.0], [6.207, 13.516, 6.958], [8.904, 0.381, 3.467], [3.817, 7.683, 2.17], [5.741, 2.081, 13.25], [11.272, 14.603, 3.792], [11.181, 5.578, 12.572], [11.961, 0.351, 0.11], [12.554, 14.095, 7.015], [13.585, 5.09, 4.957], [9.779, 14.012, 0.193], [4.894, 2.532, 5.67], [7.248, 7.228, 8.985], [0.468, 11.238, 7.54], [11.129, 7.09, 1.023], [0.983, 2.118, 13.611], [12.057, 3.376, 5.434], [11.976, 8.241, 6.176], [9.589, 12.719, 12.999], [2.965, 9.546, 9.708], [5.982, 0.717, 2.527], [7.111, 11.284, 9.567], [9.416, 14.116, 9.128], [9.486, 11.84, 6.458], [7.454, 8.484, 1.731], [5.92, 7.147, 4.876], [14.505, 12.927, 4.148], [12.247, 6.918, 4.247], [14.662, 13.948, 10.116], [8.083, 4.657, 11.769], [13.036, 11.05, 4.422], [5.413, 10.865, 3.436], [0.41, 7.129, 1.931], [7.584, 8.713, 12.401], [2.455, 3.339, 8.092], [9.86, 11.301, 2.796], [10.714, 10.61, 13.493], [3.618, 12.454, 9.613]], "Si": [[1.095, 6.835, 10.227], [1.956, 9.679, 11.774], [1.271, 11.845, 5.49], [2.82, 3.418, 5.806], [5.659, 8.615, 3.131], [3.964, 10.859, 5.182], [4.357, 5.965, 3.605], [13.712, 12.744, 8.439], [8.044, 12.681, 8.022], [10.902, 12.846, 7.923], [2.681, 11.106, 14.202], [5.973, 4.283, 12.598], [5.332, 11.826, 8.24], [4.714, 2.258, 3.378], [14.195, 4.786, 8.923], [4.623, 2.118, 11.24]], "Te": [[8.576, 1.686, 5.582], [8.31, 4.368, 4.604], [8.804, 4.105, 1.989], [0.809, 14.597, 0.196], [11.116, 6.553, 10.175], [14.385, 3.955, 0.089], [3.145, 0.147, 8.727], [12.413, 2.053, 3.182], [8.124, 2.489, 10.21], [9.075, 9.025, 3.616], [12.357, 14.181, 11.317]]}}, "run_times": ["melt and quench on a learned NEP in LAMMPS, and an anneal on PET-MAD-S 1.6, 6 runs (100 atoms): 922 to 1,114 s each on 4 vCPUs (AMD EPYC).", "r²SCAN+rVV10 relaxation in VASP, 6 runs (100 atoms): 410 to 3,021 s each on 16 vCPUs (AMD EPYC, Intel Xeon).", "r²SCAN response to a field in VASP, 2 runs (100 atoms): 1,105 to 3,816 s each on 16 vCPUs (AMD EPYC, Intel Xeon).", "r²SCAN+rVV10 force constants in VASP, 2 runs (100 atoms): 635 to 672 s each on 16 vCPUs (Intel Xeon).", "r²SCAN+rVV10 elastic constants in VASP, 6 runs (100 atoms): 740 to 1,695 s each on 16 vCPUs (AMD EPYC, Intel Xeon).", "HSE06 levels in VASP, 4 runs (100 atoms): 160 to 184 s each on 16 vCPUs (AMD EPYC, Intel Xeon).", "r²SCAN optical spectrum in VASP, 4 runs (100 atoms): 499 to 811 s each on 16 vCPUs (AMD EPYC, Intel Xeon).", "r²SCAN response to a field in VASP, with no result, 2 runs: 83 to 91 s each on 16 vCPUs (AMD EPYC, Intel Xeon)."]}